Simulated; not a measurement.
{"material": "amorphous SiO₂/largely crystalline HfO₂ with an oxide layer of 75% Ca and 25% Sr", "family": "dipole layers between amorphous silica and largely crystalline hafnia", "design": {"dopant": "Sr", "codopant": "Ca", "share": 75}, "added_cations_1e14_per_cm2": {"Ca": 5.44, "Sr": 1.81}, "method": "Learned potentials made this structure. NEP89 quenched the two films, and PET-MAD relaxed them, and then, with every mass set to 25 u, melted the middle of the stack at 5000 K, held it at 3200 K for 4.5 ps, cooled it to 1400 K in 9 ps and then to 100 K, and relaxed it. r²SCAN at 500 eV (PAW, Γ point, dipole correction) then relaxed it for up to 12 steps, towards 0.12 eV/Å. Atoms tagged 0 stayed where the potentials put them, and those tagged 2 moved as one body. The undoped stacks' and crystalline oxides' values were calculated beforehand in the DFT code, with the same PAW files. A threshold shift is the vacuum step of a blank, which is the same stack with a layer of HfO₂, less this stack's.", "check_against_measurements": "This method missed its check: for six elements, differences between mean shifts were 0.32 V off, where 0.25 was allowed and predicting no change gives 0.44. That supports a large change's direction, and not its size. The other quantities are unchecked. No measured shift was compared for Ca. Measured with Sr alone, in other stacks: the most negative of five caps of unknown dose (Kirsch et al., Applied Physics Letters, 2008), whose shifts were 0.25 to 0.6 V in size (Sivasubramani et al., VLSI Symposium 2007).", "limits": "There is no silicon channel, gate metal or fixed charge, and the layer was put at the interface by hand. The potentials have no explicit long-range electrostatics. PET-MAD's energies favour large dipoles more than r²SCAN's do, so it probably exaggerates differences between layers. The slab's free faces can set its gap. The melt's height is fixed by an assumed volume for each oxide, which the added thickness mostly repeats.", "note": "This is one small glass. Its step scatters from glass to glass by 0.6 to 1.2 V, depending on the layer, so only the mean of many is a prediction. A state's shares are as the DFT code divides it among the atoms, and another division would give other shares.", "zero_of_the_shifts": "The blank only adds HfO₂ to HfO₂, which should shift nothing, yet its vacuum step lies 0.26 ± 0.05 V from that of the stack with no layer, for an unknown cause. So the zero of these shifts is unsure by about that much, and those from the blank were mostly more negative than the measured ones.", "threshold_shift_of_all_cells_V": {"mean": -0.994, "standard_error": 0.088, "cells": 128, "mean_from_the_stack_with_no_layer": -0.729}, "r2SCAN": {"vacuum_step_hafnia_less_silica_eV": -1.512, "slab_gap_eV": 3.863, "highest_filled_state_shares": {"O": 0.95, "Si": 0.03, "Hf": 0.0, "Ca": 0.01, "Sr": 0.0}, "lowest_empty_state_shares": {"O": 0.4, "Si": 0.0, "Hf": 0.6, "Ca": 0.0, "Sr": 0.0}, "threshold_shift_V": 0.495, "largest_force_left_eV_per_angstrom": 0.094, "dopants": {"Ca": {"effective_coordination_number": 5.31, "oxygen_bond_angstrom": 2.38, "share_of_its_oxygens_on_Si": 0.5, "share_of_its_oxygens_on_Hf": 0.5}, "Sr": {"effective_coordination_number": 4.51, "oxygen_bond_angstrom": 2.483, "share_of_its_oxygens_on_Si": 0.7, "share_of_its_oxygens_on_Hf": 0.5}}, "Si_O_Si_bridges": 43, "oxygens_on_one_Si": 11, "O_O_bonds": 0}, "structure_from_the_learned_potentials": {"cell_angstrom": [10.5, 10.5, 29.0], "elements": "O Si O O O Si Si Si Si O O Si O O O O Si O O O O O O Si O Si O O O O O Si O O O O Si O O Si O O Si O Si Si O O O Si Si Si Si O Si Si O Si O O O Si Si O O O O O O O O O O Hf O O O Hf Hf Hf O O O Hf O O O O Hf Hf Hf Hf O Hf Hf O O O O O Hf Hf O O O Hf Hf Hf O O O O O O O Hf O O O O O O O Hf O O Hf Hf Hf O O Hf O O O O Hf O O O O O O Hf O Ca Ca Ca Ca Sr Ca O Ca O Sr O O O O O", "tags": "1001110111111100000110001101011101111010101110000101000111010000011100012222111221212111111121221122212122212222111211122112121221112211221122121111111111111111", "positions_angstrom": [[4.76, 1.839, 12.596], [4.524, 10.298, 6.002], [1.972, 4.996, 6.548], [3.586, 0.116, 10.04], [1.896, 7.996, 12.679], [1.421, 2.443, 11.827], [3.104, 3.962, 7.118], [0.236, 6.876, 16.12], [7.351, 10.436, 11.054], [1.409, 8.552, 10.115], [7.818, 5.748, 13.402], [2.99, 8.963, 13.555], [2.57, 1.303, 11.872], [5.59, 7.025, 11.757], [4.598, 0.019, 7.64], [3.506, 0.895, 5.339], [0.924, 6.164, 7.013], [7.426, 4.479, 6.395], [9.435, 8.549, 8.712], [5.353, 8.663, 9.541], [8.078, 0.648, 12.361], [1.912, 10.171, 6.943], [0.801, 6.593, 8.582], [9.848, 1.529, 6.346], [2.204, 9.978, 14.522], [7.637, 4.366, 12.578], [3.828, 8.836, 5.778], [8.679, 3.16, 13.065], [4.62, 3.964, 6.451], [7.034, 6.556, 9.595], [2.558, 6.078, 10.795], [0.116, 7.737, 9.496], [3.237, 8.404, 8.296], [1.265, 3.022, 13.311], [6.219, 3.777, 13.103], [3.729, 4.029, 13.668], [4.148, 0.589, 11.547], [7.57, 10.186, 7.595], [4.333, 4.073, 11.052], [2.565, 8.672, 6.822], [9.749, 1.115, 14.216], [9.697, 3.078, 6.753], [4.695, 3.488, 12.547], [7.43, 8.775, 11.149], [6.274, 7.733, 10.49], [2.15, 1.126, 6.222], [9.974, 0.565, 7.659], [9.91, 5.659, 6.629], [6.497, 2.114, 6.982], [2.99, 4.567, 10.228], [7.138, 0.727, 6.412], [9.354, 1.634, 12.743], [8.919, 4.444, 7.101], [8.658, 4.427, 8.719], [4.135, 9.626, 8.925], [7.288, 4.943, 9.478], [5.839, 0.425, 10.978], [1.632, 7.342, 11.234], [6.092, 4.233, 8.597], [3.997, 9.78, 12.553], [2.488, 2.455, 7.118], [8.942, 10.105, 8.477], [6.124, 3.7, 7.054], [1.508, 7.546, 6.339], [8.492, 1.073, 5.567], [7.542, 4.405, 10.98], [8.454, 0.253, 9.882], [10.445, 6.985, 11.017], [3.309, 4.565, 8.583], [6.03, 0.002, 5.466], [0.724, 1.404, 5.489], [1.789, 3.536, 10.634], [3.589, 2.713, 21.843], [5.339, 3.83, 22.125], [0.093, 5.24, 21.643], [5.333, 5.2, 23.594], [1.985, 6.489, 19.386], [7.192, 0.062, 19.496], [7.043, 5.519, 19.43], [7.092, 1.246, 23.234], [7.09, 10.49, 21.652], [8.842, 1.328, 19.762], [1.838, 10.45, 23.606], [5.31, 2.891, 17.747], [7.087, 7.964, 21.835], [5.355, 9.751, 19.974], [1.811, 9.264, 20.007], [0.156, 9.287, 18.012], [1.813, 8.085, 18.246], [3.506, 10.479, 19.495], [0.068, 5.327, 19.495], [1.806, 2.7, 18.128], [3.578, 5.24, 21.643], [8.752, 2.747, 18.186], [8.843, 3.828, 22.128], [8.836, 5.203, 23.595], [1.768, 1.254, 19.582], [7.0, 4.178, 17.949], [8.845, 10.451, 23.604], [5.34, 10.451, 23.608], [5.337, 9.081, 22.135], [3.681, 5.244, 19.557], [3.586, 10.489, 21.651], [3.497, 9.082, 17.988], [0.092, 2.713, 21.845], [3.583, 6.492, 23.228], [1.84, 3.831, 22.131], [0.036, 0.236, 19.506], [0.091, 10.491, 21.647], [0.086, 7.965, 21.838], [5.343, 2.393, 23.654], [1.832, 7.644, 23.658], [0.105, 3.959, 18.009], [7.497, 6.704, 17.708], [5.317, 4.023, 19.981], [3.591, 1.244, 23.234], [8.46, 2.986, 16.178], [8.826, 4.082, 19.889], [8.879, 6.614, 19.802], [1.842, 2.393, 23.661], [5.338, 7.641, 23.656], [10.413, 6.687, 17.783], [6.823, 1.628, 18.301], [7.085, 6.494, 23.224], [1.829, 4.033, 19.977], [7.082, 5.239, 21.639], [5.794, 7.159, 13.791], [8.838, 9.081, 22.131], [0.092, 1.242, 23.235], [10.4, 1.434, 17.793], [5.198, 6.503, 19.13], [8.863, 8.039, 18.324], [7.094, 2.714, 21.84], [8.833, 7.643, 23.655], [7.356, 9.352, 17.909], [3.504, 4.194, 17.816], [1.836, 9.081, 22.131], [3.585, 7.964, 21.844], [3.904, 1.593, 18.396], [1.848, 2.359, 16.196], [1.836, 5.201, 23.605], [8.841, 2.394, 23.661], [8.874, 9.292, 19.993], [0.086, 6.495, 23.228], [9.869, 8.169, 15.671], [7.076, 1.882, 14.717], [5.62, 7.924, 17.281], [7.681, 5.247, 15.942], [0.373, 10.436, 15.822], [9.089, 7.908, 13.268], [3.036, 1.806, 14.362], [1.83, 7.241, 16.335], [10.499, 3.305, 15.119], [5.643, 6.174, 15.553], [3.338, 5.393, 15.478], [6.998, 8.508, 14.24], [10.368, 5.57, 15.304], [10.43, 1.752, 11.543], [3.933, 7.841, 14.269], [5.292, 2.519, 15.874]]}, "structure_after_r2SCAN": {"cell_angstrom": [10.5, 10.5, 29.0], "elements": "O Si O O O Si Si Si Si O O Si O O O O Si O O O O O O Si O Si O O O O O Si O O O O Si O O Si O O Si O Si Si O O O Si Si Si Si O Si Si O Si O O O Si Si O O O O O O O O O O Hf O O O Hf Hf Hf O O O Hf O O O O Hf Hf Hf Hf O Hf Hf O O O O O Hf Hf O O O Hf Hf Hf O O O O O O O Hf O O O O O O O Hf O O Hf Hf Hf O O Hf O O O O Hf O O O O O O Hf O Ca Ca Ca Ca Sr Ca O Ca O Sr O O O O O", "tags": "1001110111111100000110001101011101111010101110000101000111010000011100012222111221212111111121221122212122212222111211122112121221112211221122121111111111111111", "positions_angstrom": [[4.763, 1.783, 12.535], [4.524, 10.298, 6.002], [1.972, 4.996, 6.548], [3.527, 0.097, 10.015], [1.883, 7.938, 12.678], [1.373, 2.428, 11.742], [3.104, 3.962, 7.118], [0.078, 6.837, 15.845], [7.299, 10.436, 11.0], [1.407, 8.532, 10.123], [7.696, 5.749, 13.27], [2.956, 8.944, 13.52], [2.549, 1.318, 11.832], [5.517, 6.997, 11.63], [4.598, 0.019, 7.64], [3.506, 0.895, 5.339], [0.924, 6.164, 7.013], [7.426, 4.479, 6.395], [9.435, 8.549, 8.712], [5.375, 8.67, 9.473], [7.986, 0.708, 12.287], [1.912, 10.171, 6.943], [0.801, 6.593, 8.582], [9.848, 1.529, 6.346], [2.162, 9.975, 14.448], [7.586, 4.339, 12.497], [3.828, 8.836, 5.778], [8.681, 3.186, 12.939], [4.62, 3.964, 6.451], [7.075, 6.577, 9.542], [2.538, 6.04, 10.802], [0.114, 7.733, 9.489], [3.237, 8.404, 8.296], [1.166, 3.025, 13.205], [6.197, 3.706, 13.041], [3.662, 3.974, 13.519], [4.102, 0.564, 11.506], [7.57, 10.186, 7.595], [4.336, 4.019, 10.972], [2.565, 8.672, 6.822], [9.699, 1.096, 14.074], [9.697, 3.078, 6.753], [4.678, 3.425, 12.459], [7.392, 8.771, 11.126], [6.265, 7.726, 10.419], [2.15, 1.126, 6.222], [9.974, 0.565, 7.659], [9.91, 5.659, 6.629], [6.497, 2.114, 6.982], [2.975, 4.543, 10.206], [7.138, 0.727, 6.412], [9.319, 1.651, 12.622], [8.919, 4.444, 7.101], [8.658, 4.427, 8.719], [4.135, 9.626, 8.925], [7.284, 4.958, 9.437], [5.786, 0.396, 10.892], [1.613, 7.305, 11.228], [6.092, 4.233, 8.597], [3.958, 9.748, 12.502], [2.488, 2.455, 7.118], [8.942, 10.105, 8.477], [6.124, 3.7, 7.054], [1.508, 7.546, 6.339], [8.492, 1.073, 5.567], [7.472, 4.382, 10.916], [8.439, 0.247, 9.871], [10.425, 6.968, 10.997], [3.309, 4.565, 8.583], [6.03, 0.002, 5.466], [0.724, 1.404, 5.489], [1.761, 3.516, 10.56], [3.451, 2.663, 21.527], [5.202, 3.78, 21.808], [-0.045, 5.19, 21.326], [5.195, 5.151, 23.277], [1.854, 6.438, 19.06], [7.046, 0.001, 19.186], [6.899, 5.493, 19.122], [6.954, 1.197, 22.917], [6.952, 10.44, 21.336], [8.699, 1.262, 19.469], [1.7, 10.4, 23.289], [5.162, 2.848, 17.473], [6.949, 7.914, 21.518], [5.22, 9.678, 19.662], [1.689, 9.194, 19.698], [0.04, 9.238, 17.723], [1.693, 8.045, 17.937], [3.376, 10.417, 19.193], [-0.076, 5.285, 19.179], [1.68, 2.654, 17.909], [3.44, 5.191, 21.326], [8.595, 2.685, 17.927], [8.705, 3.778, 21.811], [8.698, 5.153, 23.278], [1.633, 1.179, 19.324], [6.861, 4.133, 17.666], [8.707, 10.401, 23.288], [5.202, 10.401, 23.291], [5.199, 9.031, 21.818], [3.557, 5.224, 19.252], [3.448, 10.439, 21.334], [3.356, 9.054, 17.658], [-0.046, 2.664, 21.528], [3.445, 6.442, 22.912], [1.702, 3.781, 21.814], [-0.103, 0.173, 19.21], [-0.047, 10.441, 21.33], [-0.052, 7.915, 21.521], [5.205, 2.344, 23.337], [1.694, 7.594, 23.341], [-0.04, 3.929, 17.693], [7.35, 6.671, 17.403], [5.181, 3.994, 19.677], [3.453, 1.194, 22.917], [8.301, 2.893, 15.929], [8.688, 4.035, 19.59], [8.739, 6.572, 19.489], [1.704, 2.343, 23.345], [5.2, 7.591, 23.339], [10.272, 6.629, 17.492], [6.665, 1.592, 18.05], [6.947, 6.444, 22.907], [1.694, 3.987, 19.667], [6.944, 5.19, 21.322], [5.72, 7.102, 13.654], [8.7, 9.032, 21.814], [-0.046, 1.192, 22.918], [10.285, 1.403, 17.533], [5.056, 6.478, 18.809], [8.721, 8.001, 17.992], [6.956, 2.664, 21.524], [8.695, 7.593, 23.338], [7.234, 9.332, 17.579], [3.392, 4.163, 17.528], [1.698, 9.032, 21.815], [3.447, 7.914, 21.527], [3.764, 1.574, 18.17], [1.755, 2.359, 15.991], [1.698, 5.152, 23.288], [8.703, 2.344, 23.344], [8.73, 9.233, 19.676], [-0.052, 6.445, 22.911], [9.714, 8.153, 15.465], [6.931, 1.755, 14.49], [5.493, 7.915, 16.905], [7.574, 5.163, 15.695], [0.275, 10.408, 15.622], [8.998, 7.854, 13.127], [3.002, 1.779, 14.27], [1.671, 7.191, 16.023], [10.387, 3.281, 14.995], [5.516, 6.023, 15.324], [3.185, 5.366, 15.256], [6.905, 8.425, 14.202], [10.151, 5.564, 15.009], [10.396, 1.711, 11.419], [3.919, 7.859, 14.26], [5.119, 2.353, 15.634]]}, "run_times": ["melt and quench of 2 cells with the learned potential PET-MAD, 64 runs (160 atoms): 1,913 to 5,039 s each on 4 vCPUs (AMD EPYC, Intel Xeon).", "r²SCAN relaxation, 128 runs (160 atoms): 140 to 830 s each on 16 vCPUs (AMD EPYC, Intel Xeon).", "HSE06 single point, 4 runs (160 atoms): 437 to 638 s each on 16 vCPUs (AMD EPYC)."]}